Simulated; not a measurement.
{"formula": "Sr4MnN4", "space_group": "P-1", "property": "orbital make-up of the electronic states", "method": {"name": "r²SCAN, with Löwdin's projections of the states", "program": "our DFT code", "known_error": "In our tests on 61 crystals, our DFT code and VASP agreed within 0.05 eV on a centre and 1 point on a share nine times in ten, but another choice of orbitals often changes a share by 10 to 60% of itself, and typically moves a centre by 0.1 eV, or by 0.3 for an early metal's d and 0.7 for a metal's p."}, "notes": ["Our DFT code projects the states on free atoms' orbitals, made orthogonal by Löwdin's method, and our own script averages over energy, so counts and shares are approximate.", "A shell's centre is the mean energy of the middle 80% of its filled states, over all its element's atoms, and its marks are the means around their 10% and 90% points. Its count includes its share of the bonds, so a formally empty shell has one too.", "What a shell has below the lowest energy that is counted, as in the 2s bands of N, O and F, is left out, so its count can be short.", "Energies are from the valence-band top, and states are counted down to −12 eV. A shell may have gaps between its marks, so its centre is a mean and needn't be a level. Weight in a distant band can pull a mark far out, and the centre too.", "The shares of the highest filled and the lowest empty state are means over any states that are degenerate with them. Those within 0.3 eV can differ, since a flatter band nearby can outweigh that state.", "The rest of the states lies in shells that aren't named, such as most elements' outer s, or in no orbital, as between the atoms. Most metals' empty p shells aren't projected on, so their neighbours' counts and shares take in part of that weight.", "The empty d shell of Sr is projected on for the shares, and not for the counts.", "The d shell of Sr is wide enough to take in part of the neighbours' states, so its weight in the filled states can be too high.", "The remaining notes are on the crystal's structure and ground state.", "r²SCAN can choose the wrong magnetic order, or give one to a crystal that really has none."], "caution": "The crystal's structure or ground state is in some doubt; see the notes after the results.", "values": {"filled_shells": {"Mn 3d": {"electrons_per_atom": 5.1, "centre_eV": -3.77, "lower_mark_eV": -4.8, "upper_mark_eV": -0.6}, "N 2p": {"electrons_per_atom": 4.5, "centre_eV": -2.9, "lower_mark_eV": -4.3, "upper_mark_eV": -1.3}}, "shares_within_0.3_eV_of_the_valence_band_top_percent": {"N 2p": 33, "Mn 3d": 27, "Sr 4d": 26, "the rest": 14}, "shares_within_0.3_eV_of_the_conduction_band_bottom_percent": {"Sr 4d": 48, "Mn 3d": 15, "N 2p": 10, "the rest": 27}, "shares_of_the_highest_filled_state_percent": {"Sr 4d": 46, "N 2p": 22, "Mn 3d": 12, "the rest": 20}, "shares_of_the_lowest_empty_state_percent": {"Sr 4d": 48, "Mn 3d": 14, "N 2p": 9, "the rest": 29}}, "structure": {"cell": {"a": 6.16, "b": 6.501, "c": 9.274, "alpha": 108.36, "beta": 100, "gamma": 93.36}, "sites": [["Sr", "2i", 0.2333, 0.4786, 0.3633], ["Sr", "2i", 0.268, 0.3365, 0.8735], ["Sr", "2i", 0.2617, 0.9675, 0.0871], ["Sr", "2i", 0.2406, 0.0662, 0.4834], ["Mn", "2i", 0.2879, 0.7222, 0.7305], ["N", "2i", 0.0702, 0.8902, 0.7778], ["N", "2i", 0.1853, 0.4414, 0.6299], ["N", "2i", 0.4663, 0.7172, 0.9018], ["N", "2i", 0.4567, 0.8251, 0.6216]], "relaxed_in": "r²SCAN", "starting_structure": "a calculated one from the Materials Project"}, "ground_state": {"method": "r²SCAN", "program": "our DFT code", "energy_above_hull_meV_per_atom": 78, "magnetic_order": "antiferromagnetic"}, "notes_on_the_results": {"notes": ["The remaining notes are on the crystal's structure and ground state.", "The crystal's relaxation moved far from the starting structure.", "Another structure of this formula, one from the Materials Project in space group Pnma, lies 32 meV per atom below the crystal.", "Without a U, the gap in r²SCAN of a compound with moments on an open d shell can be several times too narrow."]}, "run_times": {"this_property": ["Our DFT code, r²SCAN single point with density of states, 2 runs (36 atoms, 60 k-points, 315-point k-mesh for the density of states, spin-polarised): 6.1 to 8.5 min each on 16 vCPUs (Intel Xeon).", "Of these, the runs added for the analysis of the shells (methods run: r²SCAN) used 98 vCPU-minutes.", "Of these, the runs added for the analysis of the band edges (methods run: r²SCAN) used 2.3 vCPU-hours.", "A calculation may also rest on runs that weren't added for it."]}}